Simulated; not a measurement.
{"formula": "Sc4Ir7Si6", "space_group": "Im-3m", "property": "relaxed structure and formation energy", "method": {"name": "r²SCAN", "program": "our DFT code", "known_error": "On alloys and other crystals with few anions or none in our tests, it missed measured formation enthalpies by 0.05 eV per atom and volumes by 1.5% on average."}, "notes": ["A learned potential took the relaxation's first steps, and DFT finished it. No distortion of lower symmetry was looked for, except any that an order of spins or orbitals brings, so the crystal may be unstable against one.", "The values with spin–orbit coupling rest on a further run, with no atom moved. All the others leave it out. In our tests on six compounds, our DFT code and VASP differed by 0.01 eV per atom on average in the coupling's effect on the formation energy.", "The hull is built from a list of measured and predicted phases of these elements, in the same method. Most of those were relaxed by a learned potential and then loosely by DFT, which in a few left the potential's cell as it was.", "In our tests the cohesive energies of 22 transition metals missed by 0.4 eV per atom on average, and a compound carries its elements' errors in proportion.", "The states at the Fermi level are averaged over about 0.1 eV.", "A label such as Ir1 counts that element's sites, in the structure's order.", "The formation energy is relative to hcp Sc (ferromagnetic in r²SCAN, unlike the real metal; the moments lower it by about 40 meV per atom), fcc Ir and diamond Si.", "Our list of phases has no other structure of this formula, so none was compared."], "structure": {"cell": {"a": 8.024}, "sites": [["Sc", "8c", 0.25, 0.25, 0.25], ["Ir", "2a", 0, 0, 0], ["Ir", "12d", 0.25, 0, 0.5], ["Si", "12e", 0.3181, 0, 0]], "relaxed_in": "r²SCAN", "before_relaxation": {"source": "a calculated one from the Materials Project", "space_group": "Im-3m", "cell": {"a": 8.034}, "sites": [["Sc", "8c", 0.25, 0.25, 0.25], ["Ir", "2a", 0, 0, 0], ["Ir", "12d", 0.25, 0, 0.5], ["Si", "12e", 0.3181, 0, 0]]}}, "values": {"formation_energy_eV_per_atom": -1.129, "energy_above_hull_meV_per_atom": 0, "cohesive_energy_eV_per_atom": 6.66, "band_gap_eV": 0.0, "states_at_fermi_level_per_eV_per_atom": 0.37, "unenhanced_sommerfeld_coefficient_mJ_per_K2_per_mol_of_atoms": 0.88, "density_g_per_cm3": 10.89, "volume_Å3_per_atom": 15.19, "magnetic_order": "none", "formation_energy_with_spin_orbit_eV_per_atom": -1.114, "band_gap_with_spin_orbit_eV": 0.0, "states_at_fermi_level_with_spin_orbit_per_eV_per_atom": 0.4, "dimensions_of_bonding": 3, "is_polar": false, "nearest_neighbours_Å": {"Ir–Si": 2.48, "Sc–Ir": 2.84}, "neighbours": {"Sc": "6 Ir at 2.84 Å and 6 Si at 2.89 Å [distorted cuboctahedron]", "Ir1": "6 Si at 2.55 Å [octahedron]", "Ir2": "4 Si at 2.48 Å, 4 Sc at 2.84 Å and 4 Ir at 2.84 Å [cuboctahedron]", "Si": "5 Ir (4 at 2.48 and 1 at 2.55 Å) and 4 Sc at 2.89 Å"}, "shortest_distances_of_other_pairs_Å": {"Si–Si": 2.92}, "lowest_mixture_of_other_formulas": [{"formula": "ScIrSi", "space_group": "Pnma", "share_of_atoms": 0.403, "formation_energy_eV_per_atom": -1.234, "structure_is_from": "the Materials Project"}, {"formula": "Sc5Ir19Si12", "space_group": "P-62m", "share_of_atoms": 0.302, "formation_energy_eV_per_atom": -0.964, "structure_is_by_analogy": true}, {"formula": "ScIr2Si2", "space_group": "I4/mmm", "share_of_atoms": 0.294, "formation_energy_eV_per_atom": -1.058, "structure_is_by_analogy": true}], "energy_above_that_mixture_meV_per_atom": -29}, "notes_on_the_results": {"notes": ["The relaxed crystal is itself among the listed phases, one from the Materials Project, and the Materials Project or the COD lists a sample in its space group.", "No lower state came from starting with parallel spins."]}, "run_times": {"relaxation_and_ground_state": ["Our DFT code, r²SCAN single point, 5 runs (17 atoms): from 6 s (5×5×5 k-mesh, light settings) to 25 s (5×5×5 k-mesh, spin-polarised, light settings) on 4 vCPUs (AMD EPYC), summing to 79 s.", "Our DFT code, r²SCAN relaxation (17 atoms, 6×6×6 k-mesh, 4 steps): 10 s on 16 vCPUs (AMD EPYC).", "Our DFT code, r²SCAN single point with band energies (17 atoms, 6×6×6 k-mesh, bands at 50 k-points): 12 s on 16 vCPUs (Intel Xeon).", "Our DFT code, r²SCAN single point with density of states (17 atoms, 5×5×5 k-mesh, 10×10×10 k-mesh for the density of states): 4 s on 16 vCPUs (AMD EPYC).", "Our DFT code, r²SCAN+SOC single point with density of states (17 atoms, 5×5×5 k-mesh, 10×10×10 k-mesh for the density of states): 53 s on 16 vCPUs (AMD EPYC).", "Together these used 26 vCPU-minutes."]}}